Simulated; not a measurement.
{"formula": "Cu2ZnSnSe4", "space_group": "I-42m", "property": "point defect", "of": {"defect": "Cu on Zn's site"}, "method": {"name": "HSE06 supercell at one k-point, with the atoms held where r²SCAN left them after a search in PBEsol, and corrected for its size", "program": "VASP 6.6.1, with our DFT code for the band gap and the permittivities, our DFT code for the step to the valence-band top, and pydefect 0.10.1 for the correction", "known_error": "This sort of defect wasn't checked systematically, but donors' levels deeper than 0.1 eV were 0.3 eV from measured ones on average, and anion vacancies' 0.5 eV; those tests had no host whose gap r²SCAN closes. Any check of this hybrid's levels against measurement, here or in the notes, used r²SCAN's step from the supercell's highest filled level to the valence-band top. None was repeated with the hybrid's own step, which is used here. That step is calculated in our DFT code, and is taken to be the same in VASP."}, "notes": ["Charges from +1 to −3 were calculated, in a supercell of 48 atoms whose images lie 10.7 Å apart. There, at one mean-value k-point, away from Γ, VASP relaxed 14 defect structures with PBEsol, and then, with r²SCAN, the best at each charge that the defect held. A relaxation stops, often at its first step in the second functional, once it is predicted to gain under 4 meV more in the first or 8 meV in the second, and that gain is counted. One that runs out of steps may have up to 50 meV left. The size correction (after Kumagai and Oba) uses a static permittivity of 10.5 to 11.1 by axis, from our DFT code's perturbation theory with r²SCAN. That functional gives this crystal next to no gap, so the permittivity is a rough one, from a coarse k-mesh that avoids the points of high symmetry, and with the response to a field in HSE06.", "Where Cu has a partly filled d or f shell, its levels are less sure, since its structures and spins are r²SCAN's, and a hybrid too can misplace such a shell.", "Only the nearest neighbours are listed, so longer bonds may be left out.", "The values leave out spin–orbit coupling.", "The remaining notes are on the crystal's structure and ground state.", "r²SCAN puts Cu's and Ag's filled d levels too high, so such a compound's gap is typically 0.6 to 1.1 eV too narrow, and can close."], "caution": "Some of these results are doubtful; see the notes after them.", "values": {"host_band_gap_eV": 0.61, "stable_charges": [0, -1], "transition_levels": [{"charges": "0/-1", "above_valence_band_eV": null, "below_conduction_band_eV": null}]}, "structure": {"cell": {"a": 5.69, "c": 11.417}, "sites": [["Cu", "4d", 0, 0.5, 0.25], ["Zn", "2a", 0, 0, 0], ["Sn", "2b", 0, 0, 0.5], ["Se", "8i", 0.2411, 0.2411, 0.1342]], "relaxed_in": "r²SCAN", "starting_structure": "a calculated one from the Materials Project"}, "ground_state": {"method": "r²SCAN", "program": "our DFT code", "energy_above_hull_meV_per_atom": 9, "magnetic_order": "none"}, "notes_on_the_results": {"notes": ["VASP then ran HSE06 on three of the defect's structures and on the perfect cell, with the atoms held. Those are the states that were stable in r²SCAN or might become so, and the hybrid hasn't tested any other charge. The valence-band top is the perfect cell's highest level, moved by HSE06's own step from its k-point to the true top, and the gap of 0.6 eV is HSE06's by our DFT code. The step from the perfect cell's highest filled level to the valence-band top is 0.39 eV, by two HSE06 runs in our DFT code on r²SCAN's structures: the perfect supercell at its one k-point, and the crystal's own cell on a k-mesh. Having only one k-point shifts that level, usually downwards through the exact exchange, and counting the step from it cancels that error.", "A carrier that is widely spread in r²SCAN isn't shown to be localised in the hybrid. In so small a cell its exchange with itself and the size correction then make its level too deep, so that isn't settled. In our tests such acceptors came out 0.15 to 0.35 eV deeper than measured.", "As the Fermi level rises through the gap, the defect's charge goes from 0 to −1. (0/−1) isn't settled, and came out 0.10 eV above the valence-band top and 0.51 eV below the conduction-band bottom. No positive state was found to be stable in the gap (though the crossing (+1/0) lies only 0.32 eV inside the valence band).", "Counting from the valence-band top, the study from r²SCAN's energies, in the same gap, has (0/−1) shallow, about 0.05 eV from the valence-band top by a hydrogen-like model.", "At a charge of −1, it has 4 Se at 2.41 Å, where Zn had 4 Se at 2.47 Å. At a charge of 0, with one unpaired electron and 44% of the atoms' spin on three Cu and two Se, it has 4 Se at 2.41 Å, where Zn had 4 Se at 2.47 Å.", "Another form of this crystal is 4 meV per atom lower, so this one may be unstable to a distortion that this supercell can't hold."]}, "run_times": {"this_property": ["Our DFT code, r²SCAN single point (8 atoms, 75 k-points): 9 s on 4 vCPUs (AMD EPYC).", "Our DFT code, HSE06 single point with band energies, 2 runs (8 atoms, 75 k-points): 49 s (bands at 2 k-points) and 58 s (bands at 3 k-points) on 16 vCPUs (AMD EPYC).", "Our DFT code, HSE06 single point (8 atoms, 75 k-points): 31 s on 16 vCPUs (AMD EPYC).", "Our DFT code, r²SCAN single point with band energies (8 atoms, 5×5×5 k-mesh, bands at 4 k-points): 9 s on 4 vCPUs (AMD EPYC).", "Our DFT code, r²SCAN DFPT permittivity and Born charges with their ground state, stopped by an error (8 atoms, 75 k-points): 20 s on 16 vCPUs (AMD EPYC).", "Our DFT code, HSE06 DFPT permittivity and Born charges with their ground state (8 atoms, 75 k-points): 19 min on 32 vCPUs (AMD EPYC).", "Our DFT code, r²SCAN DFPT Γ-point phonons with their ground state (8 atoms, 75 k-points): 11 min on 16 vCPUs (AMD EPYC).", "pydefect, finite-size charge corrections, 16 runs: 2 s each on 4 vCPUs, summing to 32 s.", "Our DFT code, HSE06 single point of the perfect supercell for the step to the valence-band top (48 atoms, 1 k-point): 78 s on 16 vCPUs (Intel Xeon).", "Our DFT code, HSE06 single point with band edges for the step to the valence-band top (8 atoms, 125 k-points): 83 s on 16 vCPUs (Intel Xeon).", "Its runs, timed or not, include those on the perfect crystal, and the semilocal search for the defect's structures."]}}